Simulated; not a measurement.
{"formula": "InNbO4", "space_group": "P2/c", "property": "relaxed structure and ground state", "method": {"name": "BLYP", "program": "dft", "in_general": "The crystal is relaxed with density functional theory in a plane-wave PAW code, using BLYP, a GGA functional, with spin. DFT starts from a learned potential's guess (PET-MAD or PET-OMat) where that lies near the starting structure, and from the starting structure too where the guess goes far. A few collinear magnetic orders are tried wherever a moment survives, and the relaxation keeps the starting symmetry unless such an order lowers it. All this is at 0 K, for perfectly ordered crystals, without zero-point energy, spin–orbit coupling, a Hubbard U or long-range dispersion forces."}, "structure": {"cell": {"a": 4.93, "b": 5.946, "c": 5.259, "beta": 91.04}, "sites": [["In", "2e", 0, 0.1793, 0.25], ["Nb", "2f", 0.5, 0.6749, 0.25], ["O", "4g", 0.2412, 0.124, 0.6005], ["O", "4g", 0.288, 0.3948, 0.0624]], "relaxed_in": "BLYP", "starting_structure": "a measured one from the Crystallography Open Database", "before_relaxation": {"space_group": "P2/c", "cell": {"a": 4.835, "b": 5.771, "c": 5.144, "beta": 91.13}, "sites": [["In", "2e", 0, 0.1825, 0.25], ["Nb", "2f", 0.5, 0.6779, 0.25], ["O", "4g", 0.24, 0.118, 0.599], ["O", "4g", 0.283, 0.398, 0.062]]}}, "values": {"volume_Å3_per_atom": 12.84, "density_g_per_cm3": 5.85, "formation_energy_eV_per_atom": -2.318, "band_gap_eV": 2.99, "least_direct_gap_eV": 3.15, "magnetic_order": "none"}, "measured": ["Measured at an unlisted temperature: a = 4.835 Å, b = 5.771 Å, c = 5.144 Å and β = 91.13° (Brixner and Chen, Materials Research Bulletin 15, 607, 1980; COD 1524100). The relaxed volume is 7.4% larger. In the measured cell, the relaxed fractional coordinates put every atom within 0.04 Å of its measured place."], "notes_on_the_results": {"notes": ["Relaxed InNbO₄: space group P2/c, 12 atoms in the primitive cell, 12.84 Å³ per atom, 5.85 g/cm³", "Neighbours: In has 6 O (2 at 2.16, 2 at 2.20 and 2 at 2.31 Å) [InO₆ octahedron, angles 77 to 107°]. Nb has 6 O (2 at 1.91, 2 at 2.01 and 2 at 2.19 Å) [NbO₆ octahedron, uneven bonds, angles 74 to 102°]. O1 has 1 Nb at 1.91 Å and 2 In at 2.20 and 2.31 Å. O2 has 2 Nb at 2.01 and 2.19 Å and 1 In at 2.16 Å. The shortest Nb–Nb distance is 3.35 Å, In–In 3.39 Å and In–Nb 3.68 Å.", "Formation energy: −2.318 eV per atom, from tetragonal In (space group I4/mmm), bcc Nb (space group Im-3m) and O₂ molecules.", "Magnetism: no moments survive from a start with parallel spins.", "Band gap (BLYP): 2.99 eV, indirect, from a point near k = (0.33, 0, −0.28) to a point near k = (0.14, 0, 0.49). The least direct gap is 3.15 eV, at a point near k = (0.23, 0.01, −0.43). Here k is in the reciprocal axes of the conventional cell."]}, "run_times": {"this_calculation": ["BLYP single point, 2 runs (12 atoms): 6 s (72 k-points, spin-polarised) and 9 s (256 k-points) on 4 vCPUs (AMD EPYC).", "BLYP relaxation (12 atoms, 72 k-points, 8 steps): 9 s on 4 vCPUs (AMD EPYC).", "BLYP single point with band energies, 3 runs (12 atoms, 60 k-points): from 4 s (bands at 17 k-points) to 9 s (bands at 128 k-points) on 4 vCPUs (AMD EPYC), summing to 19 s.", "Together these used 2.9 vCPU-minutes."]}}